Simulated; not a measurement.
{"formula": "CsLiReBr6", "space_group": "P-31c", "property": "effective masses", "method": {"name": "r²SCAN+rVV10 without spin–orbit coupling or phonons, as the bare bands' conductivity masses, averaged over each edge's carriers at 300 K", "program": "The DFT code and BoltzTraP2 26.3.1"}, "notes": ["A carrier's mass is the harmonic mean over directions.", "The distance to the next band is the least at one k-point, among the states within 0.1 eV of the edge.", "The masses are averaged over magnetic domains.", "Spin–orbit coupling on its heavy atoms can change the masses markedly.", "The moments are held in their order, which a real crystal may have lost at 300 K. Another order, even of nearly the same energy, can halve or double a heavy mass.", "The remaining notes are on the crystal's structure and ground state.", "Without a U, the gap in r²SCAN+rVV10 of a compound with moments on an open d shell can be several times too narrow.", "With spin–orbit coupling a gap in r²SCAN+rVV10 is usually too narrow, so it needn't be nearer the real one than the gap without.", "The magnetic orders were compared without spin–orbit coupling, which is strong on Re, and can change which is lowest.", "r²SCAN+rVV10 can choose the wrong magnetic order, or give one to a crystal that really has none."], "caution": "Some of these results are doubtful; see the notes after them.", "values": {"electron_mass_mₑ": 9.4, "electron_masses_by_direction_mₑ": {"in the ab plane": 6.7, "along c": 48}, "electron_density_of_states_mass_mₑ": 10, "effective_density_of_conduction_states_at_300_K_per_cm3": 8.3e+20, "distance_to_the_next_conduction_band_of_its_spin_eV": 0.0, "hole_mass_mₑ": 8.0, "hole_masses_by_direction_mₑ": {"in the ab plane": 6.4, "along c": 17}, "hole_density_of_states_mass_mₑ": 6.3, "effective_density_of_valence_states_at_300_K_per_cm3": 4e+20, "distance_to_the_next_valence_band_of_its_spin_eV": 0.0}, "structure": {"cell": {"a": 6.712, "c": 16.265}, "sites": [["Cs", "2b", 0, 0, 0], ["Li", "2c", "1/3", "2/3", 0.25], ["Re", "2d", "2/3", "1/3", 0.25], ["Br", "12i", 0.0192, 0.3696, 0.6604]], "relaxed_in": "r²SCAN+rVV10", "starting_structure": "a calculated one from the Alexandria database"}, "ground_state": {"method": "r²SCAN+rVV10", "program": "dft", "energy_above_hull_meV_per_atom": 80, "magnetic_order": "antiferromagnetic"}, "notes_on_the_results": {"notes": ["The magnetic cell is twice as large as the crystal's primitive cell. That folds the bands, so the next band can be the same one, brought from another wavevector.", "A check of the slopes at some points suggests that the interpolation makes the electrons about 9% too heavy.", "The remaining notes are on the crystal's structure and ground state.", "The ground state's band edges weren't searched for again with spin–orbit coupling, so its gap with that may be too wide."], "on_the_method": {"known_error": "We have no test on magnets or on bands as narrow as its electrons' and holes', whose masses depend strongly on the functional, and whose real carriers often hop as small polarons."}}, "run_times": {"this_property": ["r²SCAN+rVV10 single point with band energies, 6 runs (36 atoms, 54 k-points, spin-polarised): from 94 s (bands at 20 k-points) to 13 min (bands at 160 k-points) on 16 vCPUs (Intel Xeon), summing to 32 min.", "BoltzTraP2, band interpolation and Boltzmann transport (36 atoms, 24 bands, 80 irreducible k-points): 4 s on 4 vCPUs (AMD EPYC).", "Together these used 8.5 vCPU-hours."]}}